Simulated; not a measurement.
{"formula": "VSbSe", "space_group": "C2/m", "property": "band gap", "method": {"name": "HSE06, without phonons or spin–orbit coupling", "program": "dft", "known_error": "In our tests HSE06 left no gap in two magnets that are measured to have one of about 1 eV or more."}, "notes": ["The calculation keeps the crystal's symmetry, so it could miss a gap that needs orbitals or charges to order, or atoms to pair.", "The remaining notes are on the crystal's structure and ground state.", "r²SCAN+rVV10 can give a metal moments that are too large, or that the real one lacks, and can choose the wrong order."], "structure": {"cell": {"a": 14.405, "b": 3.371, "c": 6.92, "beta": 122.98}, "sites": [["V", "4i", 0.2396, 0, 0.3075], ["Sb", "4i", 0.1507, 0, 0.8289], ["Se", "4i", 0.3886, 0, 0.7124]], "relaxed_in": "r²SCAN+rVV10", "starting_structure": "a calculated one from the Alexandria database"}, "values": {"band_gap_eV": 0.0}, "ground_state": {"method": "r²SCAN+rVV10", "program": "dft", "energy_above_hull_meV_per_atom": 211, "band_gap_eV": 0.0, "band_gap_with_spin_orbit_eV": 0.0, "magnetic_order": "antiferromagnetic"}, "run_times": {"this_property": ["HSE06 single point with band energies (12 atoms, 64 k-points, bands at 10 k-points, spin-polarised): 55 s on 16 vCPUs (Intel Xeon).", "PBEsol+U single point, 6 runs (12 atoms, 12 k-points, spin-polarised): 7 to 10 s each on 4 vCPUs (AMD EPYC), summing to 50 s.", "PBEsol+U search for the lowest filling of the orbitals (12 atoms, 12 k-points, spin-polarised, light settings): 39 s on 4 vCPUs (AMD EPYC).", "HSE06 single point (12 atoms, 64 k-points, spin-polarised): 24 s on 16 vCPUs (AMD EPYC).", "Together these used 27 vCPU-minutes."]}}